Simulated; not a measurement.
{"formula": "Ba6O5Se", "space_group": "C2/m", "property": "refractive index and optical absorption", "method": {"name": "r²SCAN by independent particles, moved to HSE06's gap, without excitons, local fields, phonons or spin–orbit coupling", "program": "dft", "known_error": "In our tests on 54 crystals with direct gaps over 1.2 eV, it missed the refractive index measured below the gap by 3% on average, while Abbe numbers were about a quarter too high, and absorption near the edge was often only half the measured."}, "notes": ["The onsets share the error of HSE06's gap. In our tests on 150 semiconductors to which it gave 1 to 4 eV, HSE06 missed the measured gap by 0.3 eV on average, and was up to about 1 eV too narrow in ionic ones.", "Coordinates of k are in the reciprocal axes of the conventional cell.", "The remaining notes are on the crystal's structure and ground state.", "The gap in r²SCAN is typically 20 to 30% too narrow, by our tests."], "values": {"refractive_index_at_long_wavelengths": 2.01, "electronic_permittivity": 4.03, "refractive_index_at_589_nm": 2.07, "refractive_index_at_589_nm_by_polarisation": {"at 16° from c": 2.07, "along b": 2.08, "at 36° from a": 2.08}, "birefringence_at_long_wavelengths": 0.01, "birefringence_at_589_nm": 0.013, "abbe_number": 19, "onset_of_direct_absorption_at_1_per_μm_eV": 3.33, "onset_above_band_gap_eV": 0.09, "onset_of_direct_absorption_at_10_per_μm_eV": 4.15, "direct_absorption_at_589_nm_per_μm": 0, "efficiency_of_an_ideal_solar_cell_0.5_μm_thick_by_direct_absorption_percent": 2.0}, "structure": {"cell": {"a": 7.066, "b": 12.195, "c": 7.042, "beta": 109.87}, "sites": [["Ba", "4i", 0.2431, 0, 0.792], ["Ba", "8j", 0.2172, 0.1843, 0.2508], ["O", "2a", 0, 0, 0], ["O", "4g", 0, 0.3364, 0], ["O", "4h", 0, 0.1754, 0.5], ["Se", "2d", 0, 0.5, 0.5]], "relaxed_in": "r²SCAN", "starting_structure": "a calculated one from the Alexandria database"}, "ground_state": {"method": "r²SCAN", "program": "dft", "energy_above_hull_meV_per_atom": 96, "magnetic_order": "none"}, "notes_on_the_results": {"notes": ["Every transition is moved up by 0.75 eV, which makes the least direct gap 3.30 eV, as in HSE06. The band gap in HSE06 is 3.24 eV, and without phonons nothing is absorbed between the two.", "The transition across r²SCAN's least direct gap, at the zone-boundary point k = (0.5, 0.5, −0.5), is weak: its Kane energy 2|p|²/m is 0.48 eV, as a mean over polarisations. No transition at that point up to 3.0 eV higher has a mean Kane energy of 1 eV.", "Some polarisation reaches 1 per μm at 3.31 eV, and at 3.43 eV all of them do, a spread of 0.11 eV. The first polarisation lies at 38° from c and the last at 13° from a, 85° apart.", "Up to 10 eV, the mean ε₂, smoothed by 0.1 eV, has a peak of 6.5 at 8.2 eV."]}, "run_times": {"this_property": ["HSE06 single point with band energies (12 atoms, 36 k-points, bands at 5 k-points): 21 s on 16 vCPUs (AMD EPYC).", "r²SCAN single point with independent-particle optics (12 atoms, 4×4×4 k-mesh, 136 bands, k·p interpolation between the k-points): 63 s on 4 vCPUs (AMD EPYC).", "r²SCAN single point with independent-particle optics (12 atoms, 4×4×4 k-mesh, 1 k-point for the optics, 54 empty bands): 26 s on 4 vCPUs (AMD EPYC).", "Together these used 12 vCPU-minutes."]}}